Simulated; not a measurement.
{"formula": "Ag2CuF4", "space_group": "C2/m", "property": "lattice thermal conductivity", "of": {"temperature_K": 300}, "method": {"name": "harmonic phonons by finite displacements in r²SCAN", "program": "Our DFT code for the forces and phonopy 4.13 for the interpolation, with our own scripts for the force constants and sums", "known_error": "In our tests of r²SCAN, 11 of 136 crystals with a measured structure had an imaginary mode, and in 7 crystals whose lowest mode was at 20i to 73i cm⁻¹, VASP's lay within 9 cm⁻¹ of it."}, "notes": ["Wavevectors q are in the reciprocal axes of the conventional cell.", "The remaining notes are on the crystal's structure and ground state.", "r²SCAN can choose the wrong magnetic order, or give one to a crystal that really has none."], "caution": "The crystal's structure or ground state is in some doubt; see the notes after the results.", "values": {"conductivity_W_per_m_K": null}, "structure": {"cell": {"a": 9.902, "b": 4.821, "c": 3.774, "beta": 91.84}, "sites": [["Ag", "4i", 0.3369, 0, 0.5147], ["Cu", "2a", 0, 0, 0], ["F", "2b", 0, 0.5, 0], ["F", "2c", 0, 0, 0.5], ["F", "4i", 0.1888, 0, 0.0199]], "relaxed_in": "r²SCAN", "starting_structure": "a calculated one from the Alexandria database"}, "ground_state": {"method": "r²SCAN", "program": "our DFT code", "energy_above_hull_meV_per_atom": 35, "magnetic_order": "antiferromagnetic"}, "notes_on_the_results": {"notes": ["No conductivity was calculated, since the Boltzmann equation needs every phonon to be real.", "There are imaginary modes at 4 of the 6 wavevectors that were calculated. The lowest calculated mode is 79i cm⁻¹ at q = (1/2, 1/2, 1/2). It has 95% of its kinetic energy on F, and moves the atoms mostly along b. F moves furthest. So the crystal would distort at 0 K, unless zero-point motion prevents it. Heat can make such a structure stable, which harmonic phonons can't show.", "The remaining notes are on the crystal's structure and ground state.", "The crystal's relaxation began in space group I4/mmm with 7 atoms in the primitive cell, and didn't keep that symmetry.", "The crystal lies 35 meV per atom above another structure of this formula, one from our own calculations in space group P2_1/c.", "Against the structure on which the magnetic orders were first compared, the lowest one's relaxation strains the crystal by up to 28.2% and shifts atoms by up to 0.77 Å.", "Without a U, the gap in r²SCAN of a compound with moments on an open d shell can be several times too narrow."]}, "run_times": {"this_property": ["Our DFT code, r²SCAN single point, 71 runs (spin-polarised): from 8 s (14 atoms, 128 k-points) to 62 s (28 atoms, 64 k-points) on 16 vCPUs, summing to 30 min.", "Our DFT code, PBEsol+U single point, 4 runs (14 atoms, spin-polarised): from 8 s (30 k-points, light settings) to 32 s (64 k-points) on 4 vCPUs (Intel Xeon), summing to 83 s.", "Our DFT code, PBEsol+U single point, 2 runs (14 atoms, 240 k-points, spin-polarised): 25 s each on 16 vCPUs (Intel Xeon).", "Our DFT code, PBEsol+U search for the lowest filling of the orbitals, 2 runs (14 atoms, 18 k-points, spin-polarised, light settings): 16 to 17 s each on 4 vCPUs (Intel Xeon).", "Our DFT code, PBEsol+U relaxation (14 atoms, 96 k-points, spin-polarised, 7 steps): 12 s on 16 vCPUs (AMD EPYC).", "Our DFT code, PBEsol+U single point with band energies, 2 runs (14 atoms, 240 k-points, spin-polarised): 10 s (bands at 22 k-points) and 18 s (bands at 199 k-points) on 16 vCPUs (AMD EPYC).", "Our DFT code, PBEsol+U DFPT permittivity and Born charges with their ground state (14 atoms, 240 k-points, further k-points of its own for the field's response, spin-polarised): 3.4 min on 16 vCPUs (Intel Xeon).", "phonopy, phonon spectrum and thermal properties from given force constants (7 atoms): 4 s on 4 vCPUs (AMD EPYC).", "phonopy, phonon density of states from given force constants (7 atoms): 3 s on 4 vCPUs (AMD EPYC).", "Together these used 9.4 vCPU-hours."]}}